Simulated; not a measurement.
{"formula": "BaCuSe2", "space_group": "P4/nmm", "property": "orbital make-up of the electronic states", "method": {"name": "r²SCAN+rVV10, with Löwdin's projections of the states", "program": "our DFT code", "known_error": "In our tests on 61 crystals, our DFT code and VASP agreed within 0.05 eV on a centre and 1 point on a share nine times in ten, but another choice of orbitals often changes a share by 10 to 60% of itself, and typically moves a centre by 0.1 eV, or by 0.3 for an early metal's d and 0.7 for a metal's p."}, "notes": ["Our DFT code projects the states on free atoms' orbitals, made orthogonal by Löwdin's method, and our own script averages over energy, so counts and shares are approximate.", "A shell's centre is the mean energy of the middle 80% of its filled states, over all its element's atoms, and its marks are the means around their 10% and 90% points. Its count includes its share of the bonds, so a formally empty shell has one too.", "Energies are from the Fermi level, and states are counted down to −12 eV, or −17 for Ba 5p and Se 4p. A shell may have gaps between its marks, so its centre is a mean and needn't be a level. Weight in a distant band can pull a mark far out, and the centre too.", "Densities of states are of both spins, and are converged to about 5%, except beside narrow peaks and in dips. Those at the Fermi level are averaged over about 0.1 eV, so beside a steep edge they take in its tail.", "The rest of the states lies in shells that aren't named, such as most elements' outer s, or in no orbital, as between the atoms. Most metals' empty p shells aren't projected on, so their neighbours' counts and shares take in part of that weight.", "The empty d shell of Ba is projected on for the shares, and not for the counts.", "The d shell of Ba is wide enough to take in part of the neighbours' states, so its weight at the Fermi level can be too high.", "These states are calculated without spin–orbit coupling, which would split Ba 5p and Se 4p."], "values": {"filled_shells": {"Ba 5p": {"electrons_per_atom": 6.0, "centre_eV": -12.66, "lower_mark_eV": -13.3, "upper_mark_eV": -11.7}, "Cu 3d": {"electrons_per_atom": 9.6, "centre_eV": -2.63, "lower_mark_eV": -3.9, "upper_mark_eV": -1.1}, "Se 4p": {"electrons_per_atom": 5.1, "centre_eV": -2.46, "lower_mark_eV": -5.3, "upper_mark_eV": -0.6}}, "states_at_the_fermi_level_per_eV_per_atom": 0.33, "mean_states_per_eV_per_atom_in_ranges_from_the_fermi_level": {"−1.5 to 0 eV": 0.86, "−0.3 to 0 eV": 0.39, "0 to 0.3 eV": 0.3, "0 to 1.5 eV": 0.17}, "shares_at_the_fermi_level_percent": {"Se 4p": 67, "Cu 3d": 27, "Ba 5d": 3, "the rest": 4}, "states_at_the_fermi_level_per_eV_per_atom_of_its_element": {"Ba 5d": 0.035, "Cu 3d": 0.35, "Se 4p": 0.43}}, "structure": {"origin_choice": 2, "cell": {"a": 4.616, "c": 9.422}, "sites": [["Ba", "2c", 0.25, 0.25, 0.2998], ["Cu", "2c", 0.25, 0.25, 0.8977], ["Se", "2a", 0.75, 0.25, 0], ["Se", "2c", 0.25, 0.25, 0.6437]], "relaxed_in": "r²SCAN+rVV10", "starting_structure": "a calculated one, made by putting other elements into a structure from the Materials Project or the Crystallography Open Database and relaxing it with the learned potential PET-OMat"}, "ground_state": {"method": "r²SCAN+rVV10", "program": "our DFT code", "energy_above_hull_meV_per_atom": 0, "magnetic_order": "none"}, "notes_on_the_results": {"notes": ["Within 1.5 eV of the Fermi level the density of states, per eV and atom and averaged over about 0.1 eV, is highest (1.27) at −0.80 eV. It stays above half of that from −1.03 to −0.33 eV. Within 1.5 eV of the Fermi level it is lowest (0.041) at the upper end of that range."]}, "run_times": {"this_property": ["Our DFT code, r²SCAN+rVV10 single point with density of states, 2 runs (8 atoms, 256 k-points, 1,372-point k-mesh for the density of states): 20 to 22 s each on 16 vCPUs (AMD EPYC).", "Of these, the runs added for the analysis of the shells (methods run: r²SCAN+rVV10) used 5.9 vCPU-minutes.", "Of these, the runs added for the analysis of the Fermi level (methods run: r²SCAN+rVV10) used 5.3 vCPU-minutes.", "A calculation may also rest on runs that weren't added for it."]}}